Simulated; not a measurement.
{"formula": "K2MoO2S2", "space_group": "C2/c", "property": "refractive index and optical absorption", "method": {"name": "r²SCAN+rVV10 by independent particles, moved to HSE06's gap, without excitons, local fields, phonons or spin–orbit coupling", "program": "dft", "known_error": "In our tests on 54 crystals with direct gaps over 1.2 eV, it missed the refractive index measured below the gap by 3% on average, while Abbe numbers were about a quarter too high, and absorption near the edge was often only half the measured."}, "notes": ["The onsets share the error of HSE06's gap. In our tests on 25 oxides of early transition metals to which it gave 2 to 4 eV, HSE06 missed the measured gap, mostly an edge of absorption, by 0.4 eV on average, and was usually too wide.", "Coordinates of k are in the reciprocal axes of the conventional cell.", "The remaining notes are on the crystal's structure and ground state.", "The gap in r²SCAN+rVV10 is typically 20 to 30% too narrow, by our tests."], "structure": {"cell": {"a": 10.937, "b": 7.058, "c": 9.467, "beta": 120.68}, "sites": [["K", "8f", 0.2066, 0.0541, 0.3345], ["Mo", "4e", 0, 0.5731, 0.25], ["O", "8f", 0.1537, 0.4344, 0.3295], ["S", "8f", 0.0168, 0.24, 0.9475]], "relaxed_in": "r²SCAN+rVV10", "starting_structure": "a calculated one from the Materials Project"}, "values": {"refractive_index_at_long_wavelengths": 2.1, "electronic_permittivity": 4.39, "refractive_index_at_589_nm": 2.23, "refractive_index_at_589_nm_by_polarisation": {"nearly perpendicular to the bc plane": 1.98, "along b": 2.19, "at 5° from c": 2.5}, "birefringence_at_long_wavelengths": 0.342, "birefringence_at_589_nm": 0.516, "abbe_number": 8.8, "onset_of_direct_absorption_at_1_per_μm_eV": 3.06, "onset_above_band_gap_eV": 0.27, "onset_of_direct_absorption_at_10_per_μm_eV": 3.11, "direct_absorption_at_589_nm_per_μm": 0, "efficiency_of_an_ideal_solar_cell_0.5_μm_thick_by_direct_absorption_percent": 3.5}, "ground_state": {"method": "r²SCAN+rVV10", "program": "dft", "energy_above_hull_meV_per_atom": 0, "magnetic_order": "none"}, "notes_on_the_results": {"notes": ["Every transition is moved up by 0.62 eV, which makes the least direct gap 3.06 eV, as in HSE06. The band gap in HSE06 is 2.79 eV, and without phonons nothing is absorbed between the two.", "The transition across r²SCAN+rVV10's least direct gap, at a point near k = (0, 0.78, 0), is weak: its Kane energy 2|p|²/m is 0.60 eV, as a mean over polarisations. The first transition at that point whose mean Kane energy is 1 eV or more lies 2.15 eV higher. But absorption is strong just above that gap, so the transition across the least direct gap doesn't describe the edge.", "Some polarisation reaches 1 per μm at 3.06 eV, and at 3.60 eV all of them do, a spread of 0.54 eV. The first polarisation lies at 6° from c and the last nearly perpendicular to the bc plane, 88° apart.", "Up to 10 eV, the mean ε₂, smoothed by 0.1 eV, has 7 peaks, of which the lowest in energy and the most prominent are 4.9 at 3.6 eV, 5.3 at 4.3 eV, 5.2 at 6.3 eV and 5.7 at 7.2 eV.", "Sunlight (AM1.5G) offers 3.2 mA/cm² above the band gap of 2.79 eV, of which a film 500 nm thick on a mirror, with no reflection at its front, absorbs 1.5 by direct transitions. With only the radiative loss of a perfect absorber with that gap, a film's efficiency would be 3.5%."]}, "run_times": {"this_property": ["HSE06 single point with band energies (14 atoms, 45 k-points, bands at 10 k-points): 22 s on 16 vCPUs (Intel Xeon).", "r²SCAN+rVV10 single point with independent-particle optics (14 atoms, 63 k-points, 125 bands, k·p interpolation between the k-points): 70 s on 4 vCPUs (AMD EPYC).", "r²SCAN+rVV10 single point with independent-particle optics (14 atoms, 63 k-points, 1 k-point for the optics, 34 empty bands): 35 s on 4 vCPUs (AMD EPYC).", "Together these used 13 vCPU-minutes."]}}